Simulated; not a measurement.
{"fragment": "CH3NH", "formula": "CH4N", "face": "C54-TiSi₂(131)", "about": "Part of a network of reactions for the thermal atomic layer deposition of TiSi2 on itself. The slab was cut from the crystal at rev-vdW-DF2's lattice (a = 4.805, b = 8.267, c = 8.541 Å), and is 7.5 Å thick, with its lowest 50% of atoms held and Si and Ti outermost. In rev-vdW-DF2 its surface energy is 10% above that of the lowest face that was tried, (111), at chemical potentials midway between those of the film's equilibria with its two neighbouring solids. In rev-vdW-DF2's tests of this slab with Cl, CO and an adatom, a finer k-mesh than the energies' moved an energy of adsorption by up to 0.01 eV (0.8%), a wider cell (where the site was the same) by 0.008 eV (0.5%), and more held layers by 0.01 eV (0.7%), where the percentages are of those energies' mean size. By rev-vdW-DF2's static energies this ending would take up more Si even at the film's Si-poor limit, so a lone fragment here binds to a face that would probably be partly covered. The film is taken to be this form of the crystal, though it may grow in another, or be amorphous.", "method": "Plane-wave PAW DFT. rev-vdW-DF2 made the structures and vibrations, from starts that learned potentials proposed, and r²SCAN+rVV10, optB88-vdW and RPBE are single points on those structures. optB88-vdW is close kin to rev-vdW-DF2, so their agreement shows little, and RPBE has no dispersion, so it binds large fragments too weakly. A star marks what is adsorbed. Each fragment is alone in its cell on a clean face, where a film that grows is crowded and rough. Energies are electronic, with no zero-point energy unless they say so. The slab is Ti24Si48, with its lowest 36 atoms held, in a cell of 1.11 nm² by 25 Å, with a dipole correction. Its k-mesh is 2×2 shifted for structures and 3×3 shifted for energies, which are extrapolated from a Gaussian smearing of 0.2 eV. Each energy had a search for lower electronic states. rev-vdW-DF2's also tested for a magnet, and the other methods have spin only where it found one. Free molecules and solids were relaxed in rev-vdW-DF2 too, in cells and meshes of their own, and each method has one cutoff for them and the slab. Atoms count as bonded within 1.22 times the sum of their covalent radii plus 0.1 Å, and hollows of different stacking aren't told apart. Wavenumbers are with the slab held still, so by the reduced mass the stretch of a bond to one of its atoms is too low, by up to about half where that atom is much the lighter.", "search": "The learned potential PET-MAD relaxed 40 starts, which were made by docking it at random sites. It then tried 16 changes to the lowest. Another learned potential relaxed 96 more starts. DFT relaxed 5 of the proposed structures.", "known_errors": ["Against 9 binding energies of H, O and small molecules on Ru, Rh and Ir, derived from measurements, the mean absolute error was 0.33 eV (29% of the mean size) in rev-vdW-DF2, 0.49 (43%) in r²SCAN+rVV10, 0.33 (29%) in optB88-vdW and 0.29 (25%) in RPBE. In rev-vdW-DF2, all of them were too strong. RPBE's error is mostly that of NH₃ and two alkanes, which it binds too weakly or not at all. In rev-vdW-DF2, 7 differences between them of over 0.2 eV (0.61 on average) were 25% off, and 100% had the right sign. So rev-vdW-DF2 missed our pass mark (0.2 eV and 25%, with differences under 50% off and 85% right in sign). Trends between faces are barely tested. No measured case had a halogen, a precursor or a large ligand, or was on Mo or a compound.", "A random 75 early fragments were searched again, about three times as hard and from another seed. In rev-vdW-DF2 that found a state over 0.1 eV lower (3% of a mean formation energy) in 6 of them, by at most 0.8 eV. The larger ones among them had had about 50 to 65 starts on PET-MAD, where later ones have 112."], "first_starts_that_became_something_else_on_PET-MAD": {"CH2NH* + H*": 1}, "formation_energy_eV": {"reaction": "CH4(g) + NH3(g) → CH3NH* + 1.5 H2(g)", "rev-vdW-DF2": -0.25, "r²SCAN+rVV10": -0.18, "optB88-vdW": -0.31, "RPBE": 0.52, "range": "0.83 eV, 263% of their mean size (0.13 eV without RPBE)", "signs": "differ, but only by RPBE's"}, "in_rev-vdW-DF2": {"bonded": "N to 1 Si and 1 Ti", "bonds_to_the_slab_Å": {"N5–Si(s)": [1.87], "N5–Ti(s)": [2.21]}, "own_bonds_Å": {"C1–H2": 1.1, "C1–H3": 1.1, "C1–H4": 1.1, "C1–N5": 1.48, "N5–H6": 1.03}, "bader_charge_e": -0.72, "bader_charges_e": {"C1": 0.29, "H2": 0.01, "H3": 0.01, "H4": 0.03, "N5": -1.42, "H6": 0.36}, "work_function_eV": {"clean": 4.38, "with_it": 3.95}, "d_band_centre_of_the_bonded_atoms_when_clean_eV": 0.95, "largest_move_of_a_slab_atom_Å": 0.14, "wavenumbers_cm-1": "107 119 150 272 307 460 798 986 1030 1098 1294 1395 1435 1446 2921 2989 3005 3347", "poses_and_their_eV_above_it_on_the_structures_mesh": [["N to 1 Si and 1 Ti", 0.0], ["N to 1 Si and 1 Ti", 0.07], ["N to 1 Ti", 0.17], ["N to 2 Ti", 0.26]], "structure_Å": "C1 0.00 0.00 2.64; H2 0.76 -0.48 3.27; H3 -0.90 0.20 3.24; H4 0.40 0.96 2.28; N5 -0.31 -0.86 1.47; H6 -0.76 -1.73 1.78; Si(s) -1.30 -0.11 0.07; Ti(s) 1.27 -1.25 -0.02"}, "run_times": ["a search for a fragment's poses with the learned potential PET-MAD (78 atoms): 265 s on 16 vCPUs (Intel Xeon).", "relaxations with a learned potential, and not DFT (78 atoms): 14 s on one shared H100.", "rev-vdW-DF2 relaxation of a slab, 6 runs (72 to 78 atoms): 31 to 122 s each on 16 vCPUs (AMD EPYC, Intel Xeon).", "rev-vdW-DF2 single point on a slab, with a search for lower electronic states, 3 runs (72 to 78 atoms): 14 to 344 s each on 16 vCPUs (AMD EPYC).", "r²SCAN+rVV10 single point on a slab, with a search for lower electronic states, 2 runs (72 to 78 atoms): 104 to 317 s each on 16 vCPUs (AMD EPYC, Intel Xeon).", "optB88-vdW single point on a slab, with a search for lower electronic states, 2 runs (72 to 78 atoms): 31 to 125 s each on 16 vCPUs (AMD EPYC, Intel Xeon).", "RPBE single point on a slab, with a search for lower electronic states, 2 runs (72 to 78 atoms): 27 to 40 s each on 16 vCPUs (AMD EPYC, Intel Xeon).", "rev-vdW-DF2 force constants of an adsorbate by finite differences in the DFT code (78 atoms): 798 s on 16 vCPUs (Intel Xeon)."]}